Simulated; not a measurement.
{"formula": "VWIr2", "space_group": "Cmmm", "property": "relaxed structure and formation energy", "method": {"name": "r²SCAN", "program": "dft", "known_error": "On alloys and other crystals with few anions or none in our tests, it missed measured formation enthalpies by 0.05 eV per atom and volumes by 1.5% on average. Its competing phases and elements may have used any of our builds. Put on one zero, their energies agreed within 0.13 meV per atom in nine of ten, but about one magnetic run in fifty ended in another state."}, "notes": ["A learned potential took the relaxation's first steps, and DFT finished it. No distortion of lower symmetry was looked for, except any that an order of spins or orbitals brings, so the crystal may be unstable against one.", "The values with spin–orbit coupling rest on a further run, with no atom moved. All the others leave it out.", "The hull is built from a list of measured and predicted phases of these elements, in the same method. Most of those were relaxed by a learned potential and then loosely by DFT, which in a few left the potential's cell as it was.", "In our tests the cohesive energies of 22 transition metals missed by 0.4 eV per atom on average, and a compound carries its elements' errors in proportion.", "The states at the Fermi level are averaged over about 0.1 eV.", "The formation energy is relative to bcc V, bcc W and fcc Ir.", "Our list of phases has no other structure of this formula, so none was compared."], "structure": {"cell": {"a": 5.483, "b": 7.605, "c": 2.748}, "sites": [["V", "2a", 0, 0, 0], ["W", "2b", 0.5, 0, 0], ["Ir", "4f", 0.25, 0.25, 0.5]], "relaxed_in": "r²SCAN", "before_relaxation": {"source": "a calculated one from the Alexandria database", "space_group": "Cmmm", "cell": {"a": 5.526, "b": 7.655, "c": 2.767}, "sites": [["V", "2a", 0, 0, 0], ["W", "2b", 0.5, 0, 0], ["Ir", "4f", 0.25, 0.25, 0.5]]}}, "values": {"formation_energy_eV_per_atom": -0.416, "energy_above_hull_meV_per_atom": 38, "cohesive_energy_eV_per_atom": 7.14, "band_gap_eV": 0.0, "states_at_fermi_level_per_eV_per_atom": 0.73, "unenhanced_sommerfeld_coefficient_mJ_per_K2_per_mol_of_atoms": 1.71, "density_g_per_cm3": 17.94, "volume_Å3_per_atom": 14.33, "magnetic_order": "none", "formation_energy_with_spin_orbit_eV_per_atom": -0.412, "band_gap_with_spin_orbit_eV": 0.0, "states_at_fermi_level_with_spin_orbit_per_eV_per_atom": 0.75, "dimensions_of_bonding": 3, "is_polar": false, "nearest_neighbours_Å": {"V–Ir": 2.72, "W–Ir": 2.72}, "neighbours": {"V": "8 Ir at 2.72 Å, 2 W at 2.74 Å and 2 V at 2.75 Å [cuboctahedron]", "W": "8 Ir at 2.72 Å, 2 V at 2.74 Å and 2 W at 2.75 Å [cuboctahedron]", "Ir": "4 V at 2.72 Å, 4 W at 2.72 Å and 4 Ir (2 at 2.74 and 2 at 2.75 Å) [cuboctahedron]"}, "lowest_mixture_of_other_formulas": [{"formula": "VIr", "space_group": "Cmmm", "share_of_atoms": 0.5, "formation_energy_eV_per_atom": -0.605, "structure_is_from": "the Materials Project"}, {"formula": "WIr", "space_group": "Pmma", "share_of_atoms": 0.5, "formation_energy_eV_per_atom": -0.301, "structure_is_from": "the Materials Project"}], "energy_above_that_mixture_meV_per_atom": 38}, "notes_on_the_results": {"notes": ["No lower state came from starting with parallel or opposed spins. The first, coarse run had moments, which died in the relaxation."]}, "run_times": {"relaxation_and_ground_state": ["The learned potential PET-OMat, first guess at the structure, which DFT may not use (4 atoms): 9 s on 4 vCPUs (AMD EPYC).", "r²SCAN single point, 11 runs: from 5 s (4 atoms, 660 k-points, light settings) to 19 s (8 atoms, 300 k-points, spin-polarised, light settings) on 4 vCPUs (AMD EPYC), summing to 2.1 min.", "r²SCAN single point (8 atoms, 330 k-points, spin-polarised, light settings): 11 s on 16 vCPUs (AMD EPYC).", "r²SCAN relaxation, 3 runs (4 atoms): from 8 s (704 k-points, spin-polarised, 5 steps) to 16 s (3,456 k-points, 6 steps) on 16 vCPUs (AMD EPYC), summing to 35 s.", "r²SCAN single point with band energies (4 atoms, 686 k-points, bands at 553 k-points): 9 s on 4 vCPUs (AMD EPYC).", "r²SCAN single point with density of states (4 atoms, 2,662 k-points): 15 s on 4 vCPUs (AMD EPYC).", "r²SCAN+SOC single point with density of states (4 atoms, 2,662 k-points): 24 s on 16 vCPUs (AMD EPYC).", "Together these used 29 vCPU-minutes."]}}